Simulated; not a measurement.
{"formula": "CeC2", "space_group": "I4/mmm", "property": "relaxed structure and ground state", "method": {"name": "PBE", "program": "VASP 6.6.1", "in_general": "The crystal is relaxed with density functional theory in VASP, a plane-wave PAW code, using PBE, a GGA functional, with spin. DFT starts from a learned potential's guess (PET-MAD or PET-OMat) where that lies near the starting structure, and from the starting structure too where the guess goes far. A few collinear magnetic orders are tried wherever a moment survives, and the relaxation keeps the starting symmetry unless such an order lowers it. All this is at 0 K, for perfectly ordered crystals, without zero-point energy, spin–orbit coupling, a Hubbard U or long-range dispersion forces. VASP gives the energies, forces and stresses, and our own optimiser moves the atoms and the cell, with the stress corrected for the finite cutoff."}, "notes": ["Ce's 4f electrons are in the valence. Functionals often place such levels poorly, and we haven't tested PBE on them."], "structure": {"cell": {"a": 3.773, "c": 6.315}, "sites": [["Ce", "2a", 0, 0, 0], ["C", "4e", 0, 0, 0.3962]], "relaxed_in": "PBE", "starting_structure": "a measured one from the Crystallography Open Database", "before_relaxation": {"space_group": "I4/mmm", "cell": {"a": 3.875, "c": 6.477}, "sites": [["Ce", "2a", 0, 0, 0], ["C", "4e", 0, 0, 0.4011]]}}, "values": {"volume_Å3_per_atom": 14.98, "density_g_per_cm3": 6.06, "formation_energy_eV_per_atom": -0.156, "band_gap_eV": 0.0, "magnetic_order": "none"}, "measured": ["Measured at an unlisted temperature: a = 3.875 Å and c = 6.477 Å (Atoji, Journal of Chemical Physics 46, 1891, 1967; COD 1528322). The relaxed volume is 7.6% smaller. In the measured cell, the relaxed fractional coordinates put every atom within 0.04 Å of its measured place. One C atom's nearest C in the measured crystal lies at 1.28 Å, and in the relaxed one those two lie 1.31 Å apart. Either the calculation or the measurement may be at fault, since published coordinates are often much less sure than the cell."], "notes_on_the_results": {"notes": ["Relaxed CeC₂: space group I4/mmm, 3 atoms in the primitive cell, 14.98 Å³ per atom, 6.06 g/cm³", "Neighbours: Ce has 10 C (2 at 2.50 and 8 at 2.75 Å) and 4 Ce at 3.77 Å. C has 1 C at 1.31 Å and 5 Ce (1 at 2.50 and 4 at 2.75 Å).", "Formation energy: −0.156 eV per atom, from fcc Ce (space group Fm-3m) and graphite (space group P6_3/mmc).", "Magnetism: no moments. No lower state came from starting with parallel spins.", "Band gap (PBE): none, so it is a metal. The density of states at the Fermi level, averaged over about 0.1 eV, is 1.32 per eV per atom."]}, "run_times": {"this_calculation": ["VASP, PBE single point, 3 runs (3 atoms, light settings): from 11 s (576 k-points) to 18 s (576 k-points, spin-polarised) on 16 vCPUs, summing to 44 s.", "The learned potential PET-OMat, finite-difference Hessian to precondition DFT's relaxation, 2 runs (3 atoms): 11 s each on 4 vCPUs (AMD EPYC).", "VASP, PBE relaxation, 2 runs (3 atoms): 26 s (432 k-points, 3 steps) and 27 s (2,400 k-points, 2 steps) on 16 vCPUs (Intel Xeon).", "VASP, PBE single point with band energies (3 atoms, 1,024 k-points, bands at 219 k-points): 23 s on 16 vCPUs (Intel Xeon).", "Together these used 33 vCPU-minutes."]}}